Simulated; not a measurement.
{"formula": "AgBiP2Se6", "space_group": "R-3", "property": "a calculation that gave no result", "of": "the paramagnet's gap, local moments and mass enhancement, from its d electrons' repulsion", "method": {"name": "DFT+DMFT, starting from the crystal as relaxed in r²SCAN+rVV10", "program": "Quantum ESPRESSO 7.5", "settings": {"double_counting": "fixed", "bands": "pbesol", "kelvin": 600, "anion_u": true}, "in_general": "Dynamical mean-field theory solves open d shells' density–density repulsion by quantum Monte Carlo, without magnetic order, spin–orbit coupling or correlations between atoms. It starts from DFT, with a fixed U lowering anions' p levels. U is from linear response (±0.5 eV), and J 70% of the atom's. Gaps are mostly within 1 eV of measurement (Fe₂O₃'s is nearly doubled), γ within about threefold. Some Mott insulators stay metallic. This calculation starts from PBEsol's bands. In our tests its gaps on r²SCAN's and PBEsol's bands differed by up to about 0.8 eV, either way. On r²SCAN's its γ was lower in 9 of 10 metals, typically by 15%, and so further below measurement in 8. On r²SCAN's bands over a third of the high-spin oxides of Mn, Fe and Co didn't settle, and so got no values. On PBEsol's, the fluoride MnF₂'s gap is 2 to 4 eV too narrow. Quantum ESPRESSO gives the bands and U. TRIQS gives the orbitals and lattice sums, and w2dynamics the Monte Carlo, which TRIQS repeats. Our own scripts run the loop, fit the self-energy, and derive gaps, masses and γ."}, "notes": ["Its times may leave out other runs that it had begun."], "structure": {"cell": {"a": 6.665, "c": 40.044}, "sites": [["Ag", "6c", 0, 0, 0.0932], ["Bi", "6c", 0, 0, 0.4125], ["P", "6c", 0, 0, 0.2223], ["P", "6c", 0, 0, 0.2789], ["Se", "18f", 0.0009, 0.3746, 0.6274], ["Se", "18f", 0.0113, 0.6475, 0.8716]], "relaxed_in": "r²SCAN+rVV10", "starting_structure": "a measured one from the Crystallography Open Database"}, "notes_on_the_results": {"notes": ["In PBEsol without spin, the d shell of Ag has under 0.25 states in the nearest 1.5 eV of the filled bands or of the empty ones. That is this method's cut-off, so it finds no open shell to correlate."]}, "run_times": {"this_calculation": ["Quantum ESPRESSO, PBEsol ground state with its orbital projections (20 atoms): 49 s on 16 vCPUs (AMD EPYC)."]}}